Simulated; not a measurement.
{"material": "Ag(111) on TiSi₂(111) (C49 structure)", "family": "metal films on silicides and a germanide", "design": {"metal": "Ag(111)", "substrate": "C49-TiSi2(111)"}, "interface": "Ag(111) on TiSi₂(111) (C49 structure)", "metal_structure": "fcc", "model": "A clean film on a clean face, at 0 K. It is strained to a common cell with at least six of its atoms to a layer, and never to a smaller one or a multiple of that, even where the two lattices match, so it usually meets the face at many different sites. The work of adhesion is the work to part them, or twice the metal's surface energy if that is less. The contact angle follows from it by the Young–Dupré equation.", "method": "r²SCAN+rVV10 with PAW at 450 eV, in the DFT code. The learned potential PET-MAD searched for the face's reconstruction and the film's placing, and DFT relaxed the lowest that it found, with the ceramic's lower half held and the film's outer layers rigid. There is no dipole correction. Each material's crystal and surface energy, and an insulator's band edges, were calculated once beforehand, and aren't among this design's timed runs.", "check_against_measurements": {"summary": "No measurement of wetting was found for these crystals, so the values are unchecked. On insulating oxides and halides, the same method's changes were 0.73 J/m² off, against 0.84 for predicting none.", "properties": {}}, "work_of_adhesion_J_per_m2": 1.93, "work_to_part_J_per_m2": 1.93, "work_to_part_before_sides_relax_J_per_m2": 2.09, "work_to_part_by_PET_MAD_J_per_m2": 1.5, "given_back_as_sides_relax_J_per_m2": {"film": 0.08, "ceramic": 0.08}, "contact_angle_degrees": 56, "metal_surface_energy_J_per_m2": 1.24, "ceramic_surface_energy_mean_of_both_faces_J_per_m2": 1.95, "first_layer_above_highest_ceramic_atom_angstrom": 1.94, "first_layer_to_nearest_ceramic_atom": {"Ag–Si": {"least_angstrom": 2.46, "mean_angstrom": 2.65, "film_atoms": 14, "film_atoms_near_the_least": 11, "near_means_within_angstrom": 0.35}, "Ag–Ti": {"least_angstrom": 2.89, "mean_angstrom": 3.47, "film_atoms": 14, "film_atoms_near_the_least": 4, "near_means_within_angstrom": 0.35}}, "in_the_top_angstrom_of_a_cell_of_the_bare_face": "3 Si and 1 Ti", "area_angstrom2": 102.9, "film_principal_strains": [0.0374, -0.0145], "angle_as_laid_between_film_shortest_in_plane_bond_and_face_shortest_repeat_degrees": 20.0, "k_mesh": [3, 2, 1], "crystals": ["TiSi₂ is indexed in Cmcm, with a = 3.521 Å, b = 13.469 Å, c = 3.562 Å, as DFT relaxed it. It started from the Materials Project's entry mp-1077503, which PET-MAD relaxed first."], "structure_relaxed_by_PET_MAD": {"cell_angstrom": [[-6.07, 4.929, 0.0], [-8.742, -9.859, 0.0], [0.0, 0.0, 29.174]], "elements": ["Si", "Si", "Si", "Ti", "Ti", "Ti", "Ti", "Ti", "Ti", "Si", "Si", "Si", "Si", "Si", "Si", "Si", "Si", "Si", "Si", "Si", "Si", "Ti", "Ti", "Ti", "Ti", "Ti", "Ti", "Si", "Si", "Si", "Si", "Si", "Si", "Si", "Si", "Si", "Si", "Si", "Si", "Ti", "Ti", "Ti", "Ti", "Ti", "Ti", "Si", "Si", "Si", "Si", "Si", "Si", "Si", "Si", "Si", "Si", "Si", "Si", "Ti", "Ti", "Ti", "Ti", "Ti", "Ti", "Si", "Si", "Si", "Si", "Si", "Si", "Si", "Si", "Si", "Ag", "Ag", "Ag", "Ag", "Ag", "Ag", "Ag", "Ag", "Ag", "Ag", "Ag", "Ag", "Ag", "Ag", "Ag", "Ag", "Ag", "Ag", "Ag", "Ag", "Ag", "Ag", "Ag", "Ag", "Ag", "Ag", "Ag", "Ag", "Ag", "Ag", "Ag", "Ag", "Ag", "Ag", "Ag", "Ag", "Ag", "Ag", "Ag", "Ag", "Ag", "Ag", "Ag", "Ag", "Ag", "Ag", "Ag", "Ag", "Ag", "Ag", "Ag", "Ag", "Ag", "Ag", "Ag", "Ag"], "positions_angstrom": [[-8.08, -6.868, 5.5], [-6.299, 2.991, 5.5], [-7.189, -1.939, 5.5], [-8.185, -4.316, 5.846], [-9.076, -9.245, 5.846], [-7.294, 0.614, 5.846], [-5.698, -6.085, 6.572], [-12.659, -6.085, 6.572], [-4.807, -1.156, 6.572], [-12.644, -3.538, 6.356], [-4.792, 1.391, 6.356], [-5.683, -3.538, 6.356], [-9.344, -0.308, 7.154], [-10.235, -5.237, 7.154], [-2.384, -0.308, 7.154], [-9.791, -2.762, 7.19], [-10.682, -7.691, 7.19], [-2.83, -2.762, 7.19], [-14.159, -4.496, 8.098], [-6.308, 0.433, 8.098], [-7.198, -4.496, 8.098], [-7.373, -1.949, 8.179], [-8.264, -6.878, 8.179], [-6.482, 2.98, 8.179], [-11.703, -3.685, 8.912], [-3.852, 1.244, 8.912], [-4.742, -3.685, 8.912], [-5.685, -6.065, 9.05], [-12.646, -6.065, 9.05], [-4.794, -1.136, 9.05], [-9.323, -2.85, 9.744], [-10.214, -7.779, 9.744], [-8.432, 2.079, 9.744], [-8.887, -0.384, 9.746], [-9.778, -5.313, 9.746], [-1.926, -0.384, 9.746], [-7.291, -7.04, 10.519], [-5.508, 2.811, 10.509], [-6.4, -2.106, 10.537], [-14.359, -4.477, 10.671], [-6.512, 0.452, 10.676], [-7.403, -4.473, 10.679], [-10.808, -1.319, 11.399], [-11.702, -6.248, 11.401], [-3.843, -1.321, 11.414], [-11.883, -3.693, 11.502], [-4.04, 1.225, 11.512], [-4.928, -3.691, 11.516], [-8.464, -0.467, 12.199], [-9.354, -5.401, 12.185], [-1.486, -0.472, 12.196], [-8.915, -2.924, 12.209], [-9.796, -7.864, 12.2], [-8.015, 2.005, 12.192], [-13.377, -4.64, 13.241], [-5.593, 0.314, 13.299], [-6.476, -4.62, 13.247], [-7.399, -7.017, 13.025], [-5.572, 2.853, 13.008], [-6.514, -2.068, 13.08], [-10.815, -3.877, 13.796], [-2.953, 1.028, 13.785], [-3.836, -3.861, 13.797], [-11.073, -1.318, 14.179], [-11.87, -6.282, 14.212], [-4.085, -1.314, 14.224], [-8.384, -3.016, 14.597], [-9.332, -7.854, 14.612], [-7.392, 1.971, 14.533], [-7.952, -0.451, 14.588], [-8.768, -5.41, 14.546], [-0.797, -0.456, 14.56], [-10.208, -0.592, 16.495], [-13.465, 3.172, 16.685], [-10.752, 2.216, 16.479], [-12.493, -2.418, 16.174], [-9.772, -3.463, 16.691], [-12.983, 0.373, 16.498], [-14.806, -4.188, 16.752], [-12.026, -5.168, 16.561], [-15.29, -1.384, 16.815], [-17.245, -5.887, 16.478], [-14.325, -6.969, 16.374], [-17.642, -3.028, 16.592], [-16.674, -8.759, 16.781], [-19.925, -4.822, 16.44], [-11.336, 0.633, 18.887], [-8.58, -0.467, 19.0], [-11.814, 3.438, 18.943], [-13.581, -1.161, 18.968], [-10.887, -2.177, 18.921], [-14.126, 1.634, 18.982], [-15.986, -2.924, 19.035], [-13.135, -3.946, 18.946], [-16.474, -0.085, 19.013], [-18.272, -4.659, 18.917], [-15.498, -5.775, 18.942], [-12.72, -6.758, 18.92], [-17.818, -7.461, 18.97], [-14.94, -8.552, 18.944], [-12.482, 1.849, 21.321], [-9.689, 0.793, 21.321], [-6.897, -0.263, 21.321], [-14.789, 0.089, 21.321], [-11.996, -0.968, 21.321], [-9.204, -2.024, 21.321], [-17.096, -1.672, 21.321], [-14.303, -2.728, 21.321], [-11.511, -3.784, 21.321], [-19.403, -3.432, 21.321], [-16.61, -4.488, 21.321], [-13.818, -5.545, 21.321], [-18.917, -6.249, 21.321], [-16.125, -7.305, 21.321], [-10.297, -0.733, 23.674], [-13.574, 3.14, 23.674], [-10.782, 2.084, 23.674], [-12.604, -2.493, 23.674], [-9.811, -3.55, 23.674], [-13.089, 0.323, 23.674], [-14.91, -4.254, 23.674], [-12.118, -5.31, 23.674], [-15.396, -1.437, 23.674], [-17.217, -6.014, 23.674], [-14.425, -7.07, 23.674], [-17.703, -3.198, 23.674], [-16.732, -8.831, 23.674], [-20.01, -4.958, 23.674]]}, "structure_relaxed_by_DFT": {"cell_angstrom": [[-6.07, 4.929, 0.0], [-8.742, -9.859, 0.0], [0.0, 0.0, 29.174]], "elements": ["Si", "Si", "Si", "Ti", "Ti", "Ti", "Ti", "Ti", "Ti", "Si", "Si", "Si", "Si", "Si", "Si", "Si", "Si", "Si", "Si", "Si", "Si", "Ti", "Ti", "Ti", "Ti", "Ti", "Ti", "Si", "Si", "Si", "Si", "Si", "Si", "Si", "Si", "Si", "Si", "Si", "Si", "Ti", "Ti", "Ti", "Ti", "Ti", "Ti", "Si", "Si", "Si", "Si", "Si", "Si", "Si", "Si", "Si", "Si", "Si", "Si", "Ti", "Ti", "Ti", "Ti", "Ti", "Ti", "Si", "Si", "Si", "Si", "Si", "Si", "Si", "Si", "Si", "Ag", "Ag", "Ag", "Ag", "Ag", "Ag", "Ag", "Ag", "Ag", "Ag", "Ag", "Ag", "Ag", "Ag", "Ag", "Ag", "Ag", "Ag", "Ag", "Ag", "Ag", "Ag", "Ag", "Ag", "Ag", "Ag", "Ag", "Ag", "Ag", "Ag", "Ag", "Ag", "Ag", "Ag", "Ag", "Ag", "Ag", "Ag", "Ag", "Ag", "Ag", "Ag", "Ag", "Ag", "Ag", "Ag", "Ag", "Ag", "Ag", "Ag", "Ag", "Ag", "Ag", "Ag", "Ag", "Ag"], "positions_angstrom": [[-8.08, -6.868, 5.5], [-6.299, 2.991, 5.5], [-7.189, -1.939, 5.5], [-8.185, -4.316, 5.846], [-9.076, -9.245, 5.846], [-7.294, 0.614, 5.846], [-5.698, -6.085, 6.572], [-12.659, -6.085, 6.572], [-4.807, -1.156, 6.572], [-12.644, -3.538, 6.356], [-4.792, 1.391, 6.356], [-5.683, -3.538, 6.356], [-9.344, -0.308, 7.154], [-10.235, -5.237, 7.154], [-2.384, -0.308, 7.154], [-9.791, -2.762, 7.19], [-10.682, -7.691, 7.19], [-2.83, -2.762, 7.19], [-14.159, -4.496, 8.098], [-6.308, 0.433, 8.098], [-7.198, -4.496, 8.098], [-7.373, -1.949, 8.179], [-8.264, -6.878, 8.179], [-6.482, 2.98, 8.179], [-11.703, -3.685, 8.912], [-3.852, 1.244, 8.912], [-4.742, -3.685, 8.912], [-5.685, -6.065, 9.05], [-12.646, -6.065, 9.05], [-4.794, -1.136, 9.05], [-9.323, -2.85, 9.744], [-10.214, -7.779, 9.744], [-8.432, 2.079, 9.744], [-8.887, -0.384, 9.746], [-9.778, -5.313, 9.746], [-1.926, -0.384, 9.746], [-7.263, -7.053, 10.527], [-5.479, 2.799, 10.52], [-6.373, -2.119, 10.545], [-14.347, -4.495, 10.664], [-6.499, 0.436, 10.674], [-7.39, -4.49, 10.67], [-10.809, -1.319, 11.401], [-11.701, -6.249, 11.402], [-3.847, -1.318, 11.421], [-11.864, -3.7, 11.528], [-4.022, 1.223, 11.541], [-4.91, -3.697, 11.538], [-8.45, -0.472, 12.198], [-9.337, -5.403, 12.186], [-1.472, -0.472, 12.197], [-8.899, -2.93, 12.207], [-9.781, -7.867, 12.197], [-8.008, 2.001, 12.192], [-13.354, -4.631, 13.25], [-5.554, 0.315, 13.307], [-6.439, -4.618, 13.258], [-7.372, -7.021, 13.04], [-5.565, 2.851, 13.03], [-6.493, -2.078, 13.091], [-10.786, -3.895, 13.837], [-2.92, 1.02, 13.818], [-3.809, -3.889, 13.826], [-11.043, -1.322, 14.143], [-11.87, -6.273, 14.178], [-4.059, -1.316, 14.206], [-8.336, -3.062, 14.607], [-9.254, -7.913, 14.609], [-7.366, 1.937, 14.54], [-7.908, -0.476, 14.586], [-8.736, -5.436, 14.553], [-0.776, -0.481, 14.579], [-10.197, -0.624, 16.462], [-13.461, 3.145, 16.682], [-10.769, 2.176, 16.442], [-12.472, -2.429, 16.183], [-9.774, -3.528, 16.677], [-12.983, 0.351, 16.548], [-14.806, -4.231, 16.759], [-12.048, -5.187, 16.528], [-15.293, -1.442, 16.788], [-17.271, -5.941, 16.436], [-14.332, -7.008, 16.42], [-17.653, -3.061, 16.577], [-16.684, -8.806, 16.764], [-19.926, -4.847, 16.473], [-11.33, 0.602, 18.858], [-8.596, -0.507, 18.958], [-11.812, 3.407, 18.914], [-13.595, -1.196, 18.931], [-10.9, -2.212, 18.863], [-14.133, 1.603, 18.949], [-15.992, -2.958, 18.992], [-13.137, -3.976, 18.916], [-16.481, -0.127, 18.966], [-18.267, -4.688, 18.877], [-15.513, -5.815, 18.904], [-12.722, -6.79, 18.881], [-17.829, -7.487, 18.912], [-14.955, -8.587, 18.915], [-12.488, 1.83, 21.237], [-9.696, 0.773, 21.237], [-6.904, -0.283, 21.237], [-14.795, 0.069, 21.237], [-12.003, -0.987, 21.237], [-9.21, -2.043, 21.237], [-17.102, -1.691, 21.237], [-14.31, -2.748, 21.237], [-11.518, -3.804, 21.237], [-19.409, -3.452, 21.237], [-16.617, -4.508, 21.237], [-13.824, -5.564, 21.237], [-18.924, -6.268, 21.237], [-16.131, -7.325, 21.237], [-10.303, -0.752, 23.59], [-13.581, 3.121, 23.59], [-10.788, 2.064, 23.59], [-12.61, -2.513, 23.59], [-9.818, -3.569, 23.59], [-13.096, 0.304, 23.59], [-14.917, -4.273, 23.59], [-12.125, -5.329, 23.59], [-15.402, -1.456, 23.59], [-17.224, -6.034, 23.59], [-14.432, -7.09, 23.59], [-17.709, -3.217, 23.59], [-16.738, -8.85, 23.59], [-20.016, -4.977, 23.59]]}, "run_times": ["search of a film's placings with PET-MAD (128 atoms): 60 s on 16 vCPUs (AMD EPYC).", "r²SCAN+rVV10 relaxation of a slab, 5 runs (56 to 128 atoms): 70 to 390 s each on 16 vCPUs (AMD EPYC, Intel Xeon)."]}